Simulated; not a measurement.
{"series": "IrO(Cp)* → IrO* + (Cp)* (Cp is cyclopentadienyl, C5H5), on the clean faces of conductors", "what_changes": "the face", "about": "These values are gathered from the members' own records, and the series may have further members that aren't given here. A pair of members is compared in the methods that have both. The methods disagree on it if two put it in opposite orders, each by more than any stated margin, and it's otherwise too close to tell if one is within that margin. Signs are counted likewise. A percentage is null where the mean size is within the margin. Agreement between methods doesn't show that they're right.", "quantities": [{"quantity": "the reaction's energy, in eV", "methods_and_checks": ["Plane-wave PAW DFT. rev-vdW-DF2 made the structures and vibrations, from starts that learned potentials proposed, and r²SCAN+rVV10, optB88-vdW and RPBE are single points on those structures. optB88-vdW is close kin to rev-vdW-DF2, so their agreement shows little, and RPBE has no dispersion, so it binds large fragments too weakly. A star marks what is adsorbed. Each fragment is alone in its cell on a clean face, where a film that grows is crowded and rough. Energies are electronic, with no zero-point energy unless they say so. Against 9 binding energies of H, O and small molecules on Ru, Rh and Ir, derived from measurements, the mean absolute error was 0.33 eV (29% of the mean size) in rev-vdW-DF2, 0.49 (43%) in r²SCAN+rVV10, 0.33 (29%) in optB88-vdW and 0.29 (25%) in RPBE. In rev-vdW-DF2, all of them were too strong. RPBE's error is mostly that of NH₃ and two alkanes, which it binds too weakly or not at all. In rev-vdW-DF2, 7 differences between them of over 0.2 eV (0.61 on average) were 25% off, and 100% had the right sign. So rev-vdW-DF2 missed our pass mark (0.2 eV and 25%, with differences under 50% off and 85% right in sign). Trends between faces are barely tested. No measured case had a halogen, a precursor or a large ligand, or was on Mo or a compound. In all 26 whole reactions that were checked against tabulated enthalpies (of metal halides, carbonyls and RuO₄), all four methods put the way from the gaseous precursor to the film too far uphill, by a mean 1.6 to 1.9 eV a molecule (47% to 57% of the mean size). Their spread doesn't show this error, and how it's shared among the steps is unknown."], "members": [{"member": "Ir(100)", "note": "IrO(Cp)* has a ring that lies on the slab, and holds its Ir by only one carbon, so it's well on the way to splitting.", "rev-vdW-DF2": -1.33, "r²SCAN+rVV10": -1.44, "optB88-vdW": -1.33, "RPBE": -1.43}, {"member": "Ir(111)", "note": "IrO(Cp)* has a ring that lies on the slab, and holds its Ir by only one carbon, so it's well on the way to splitting.", "rev-vdW-DF2": -0.6, "r²SCAN+rVV10": -0.67, "optB88-vdW": -0.58, "RPBE": -0.66}, {"member": "Ir(211)", "note": "IrO(Cp)* has a ring that lies on the slab, and holds its Ir by only one carbon, so it's well on the way to splitting.", "rev-vdW-DF2": -1.02, "r²SCAN+rVV10": -1.02, "optB88-vdW": -1.01, "RPBE": -1.21}], "agreement": {"margin": 0.05, "all methods but RPBE": {"on_each_member's_sign": {"agree": 3, "disagree": 0}, "on_each_pair's_order": {"agree": 3, "disagree": 0}}, "all methods": {"on_each_member's_sign": {"agree": 3, "disagree": 0}, "on_each_pair's_order": {"agree": 3, "disagree": 0}}, "r²SCAN+rVV10 against rev-vdW-DF2": {"on_each_member's_sign": {"agree": 3, "disagree": 0}, "on_each_pair's_order": {"agree": 3, "disagree": 0}, "mean_difference": -0.06, "mean_absolute_difference_as_percent_of_the_mean_size": 6.1, "mean_absolute_difference_in_changes_between_members_as_percent_of_their_mean_size": 15.1}, "optB88-vdW against rev-vdW-DF2": {"on_each_member's_sign": {"agree": 3, "disagree": 0}, "on_each_pair's_order": {"agree": 3, "disagree": 0}, "mean_difference": 0.01, "mean_absolute_difference_as_percent_of_the_mean_size": 1.0, "mean_absolute_difference_in_changes_between_members_as_percent_of_their_mean_size": 2.7}, "RPBE against rev-vdW-DF2": {"on_each_member's_sign": {"agree": 3, "disagree": 0}, "on_each_pair's_order": {"agree": 3, "disagree": 0}, "mean_difference": -0.117, "mean_absolute_difference_as_percent_of_the_mean_size": 11.9, "mean_absolute_difference_in_changes_between_members_as_percent_of_their_mean_size": 17.8}}}, {"quantity": "the barrier, as the rise from the reactants to the highest of them, the top and the products, in eV", "methods_and_checks": ["Plane-wave PAW DFT. rev-vdW-DF2 made the structures and vibrations, from starts that learned potentials proposed, and r²SCAN+rVV10, optB88-vdW and RPBE are single points on those structures. optB88-vdW is close kin to rev-vdW-DF2, so their agreement shows little, and RPBE has no dispersion, so it binds large fragments too weakly. A star marks what is adsorbed. Each fragment is alone in its cell on a clean face, where a film that grows is crowded and rough. Energies are electronic, with no zero-point energy unless they say so. Against 15 barriers of small molecules on Ru, Rh, Ir and NiAl, derived from measurements (three are those of functionals that match molecular beams, one of them RPBE), the mean absolute error was 0.41 eV (46% of the mean size) in rev-vdW-DF2, 0.50 (55%) in r²SCAN+rVV10, 0.35 (39%) in optB88-vdW and 0.16 (18%) in RPBE. On average rev-vdW-DF2 put the 7 from the gas 0.56 eV (77%) too low, the 5 splittings on the surface 0.29 eV (31%) too low and the 3 recombinations 0.28 eV (22%) too high. In rev-vdW-DF2, 29 differences between them of over 0.2 eV (0.87 on average) were 58% off, and 86% had the right sign. So rev-vdW-DF2 missed our pass mark (0.2 eV and 25%, with differences under 50% off and 85% right in sign). RPBE met it. Trends between faces are barely tested. No measured case had a halogen, a precursor or a large ligand, or was on Mo or a silicide. In all 26 whole reactions that were checked against tabulated enthalpies (of metal halides, carbonyls and RuO₄), all four methods put the way from the gaseous precursor to the film too far uphill, by a mean 1.6 to 1.9 eV a molecule (47% to 57% of the mean size). Their spread doesn't show this error, and how it's shared among the steps is unknown."], "members": [{"member": "Ir(100)", "note": "IrO(Cp)* has a ring that lies on the slab, and holds its Ir by only one carbon, so it's well on the way to splitting.", "rev-vdW-DF2": 0.25, "r²SCAN+rVV10": 0.19, "optB88-vdW": 0.28, "RPBE": 0.27}, {"member": "Ir(111)", "note": "IrO(Cp)* has a ring that lies on the slab, and holds its Ir by only one carbon, so it's well on the way to splitting.", "rev-vdW-DF2": 0.51, "r²SCAN+rVV10": 0.51, "optB88-vdW": 0.52, "RPBE": 0.52}, {"member": "Ir(211)", "note": "On the lowest proposed path DFT found no saddle, and its start relaxed straight to the products. IrO(Cp)* has a ring that lies on the slab, and holds its Ir by only one carbon, so it's well on the way to splitting.", "rev-vdW-DF2": 0.0, "r²SCAN+rVV10": 0.0, "optB88-vdW": 0.0, "RPBE": 0.02}], "agreement": {"margin": 0.05, "all methods but RPBE": {"on_each_member's_sign": {"agree": 2, "disagree": 0, "too_close_to_tell": 1}, "on_each_pair's_order": {"agree": 3, "disagree": 0}}, "all methods": {"on_each_member's_sign": {"agree": 2, "disagree": 0, "too_close_to_tell": 1}, "on_each_pair's_order": {"agree": 3, "disagree": 0}}, "r²SCAN+rVV10 against rev-vdW-DF2": {"on_each_member's_sign": {"agree": 2, "disagree": 0, "too_close_to_tell": 1}, "on_each_pair's_order": {"agree": 3, "disagree": 0}, "mean_difference": -0.02, "mean_absolute_difference_as_percent_of_the_mean_size": 7.9, "mean_absolute_difference_in_changes_between_members_as_percent_of_their_mean_size": 11.8}, "optB88-vdW against rev-vdW-DF2": {"on_each_member's_sign": {"agree": 2, "disagree": 0, "too_close_to_tell": 1}, "on_each_pair's_order": {"agree": 3, "disagree": 0}, "mean_difference": 0.0133, "mean_absolute_difference_as_percent_of_the_mean_size": 5.3, "mean_absolute_difference_in_changes_between_members_as_percent_of_their_mean_size": 5.9}, "RPBE against rev-vdW-DF2": {"on_each_member's_sign": {"agree": 2, "disagree": 0, "too_close_to_tell": 1}, "on_each_pair's_order": {"agree": 3, "disagree": 0}, "mean_difference": 0.0167, "mean_absolute_difference_as_percent_of_the_mean_size": 6.6, "mean_absolute_difference_in_changes_between_members_as_percent_of_their_mean_size": 2.0}}}]}